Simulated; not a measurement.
{"formula": "CaMg8Rh4", "space_group": "I4/mmm", "property": "optical response and colour of a metal", "method": {"name": "r²SCAN", "program": "dft", "known_error": "In our tests on 21 metals, its reflectance near 633 nm missed the measured one by 4 percentage points in the median, but by 19 to 28 in copper, TiN and AuAl₂, and in an earlier test by 38 in VN."}, "notes": ["The spectrum is that of independent particles, without local fields or spin–orbit coupling. The free electrons' damping isn't calculated, but taken as 0.1 eV. The transitions between bands are smeared by 0.1 eV, and their lifetimes, which would smooth peaks and dips, are left out.", "A reflectance is a flat surface's at normal incidence, and the colour is that of its mirror reflection in daylight. They and ε are means over polarisations. The film is free-standing and has that mean ε, and the sunlight is AM1.5G. The sphere is far smaller than the wavelength, and a value for a range is a mean over photon energy. The dip is the lowest clear local minimum from 390 to 750 nm, and its place is only rough.", "The lowest plasmon is taken as the first energy at which ε₁ rises through zero with an ε₂ under 2, or under 5 if that zero is sharp. The strongest peak of energy loss can lie far higher. Over 8 eV ε₁ often grazes zero, so the plasmon can be many eV wide, and another zero could have counted. Its energy hasn't been tested against measurement."], "values": {"unscreened_plasma_energy_of_free_electrons_eV": 4.45, "least_unscreened_plasma_energy_over_polarisations_eV": 3.57, "polarisation_of_plasmon_and_onset": "across c", "lowest_plasmon_eV": 10.69, "interband_onset_eV": null, "reflectance_percent": {"450 nm": 46, "550 nm": 55, "633 nm": 57, "650 nm": 58}, "permittivity_at_633_nm": {"ε1": -5.1, "ε2": 13}, "dip_in_reflectance": {"wavelength_nm": 420, "reflectance_percent": 44}, "interband_ε2": {"0.5 eV": 68, "0.75 eV": 34, "1 eV": 22, "1.25 eV": 18, "1.5 eV": 15, "2 eV": 12, "3 eV": 11, "5 eV": 3.8}, "plasmonic_quality_−ε1/ε2_at_633_nm": 0.4, "colour_CIELAB": {"L*": 79, "a*": -1, "b*": 8, "C*": 8}, "sunlight_absorbed_by_an_opaque_piece_percent": 38, "daylight_through_a_10_nm_film_percent": 36, "width_of_hyperbolic_range_eV": 0.0, "absorption_of_a_small_sphere_in_water_um2_per_um3": {"400 to 700 nm": 23, "700 to 1350 nm": 6.7}, "mean_interband_ε2_from_800_to_2500_nm": 27}, "structure": {"cell": {"a": 9.118, "c": 5.77}, "sites": [["Ca", "2a", 0, 0, 0], ["Mg", "8i", 0.3274, 0, 0], ["Mg", "8j", 0.2736, 0.5, 0], ["Rh", "8f", 0.25, 0.25, 0.25]], "relaxed_in": "r²SCAN", "starting_structure": "a calculated one from the Alexandria database"}, "ground_state": {"method": "r²SCAN", "program": "dft", "energy_above_hull_meV_per_atom": 52, "magnetic_order": "none"}, "notes_on_the_results": {"notes": ["The free electrons' plasma energy is 4.45 eV (4.8 across c and 3.6 along c). The plasmon is given for light polarised across c, where the crystal conducts best. With the transitions between bands, the lowest plasmon lies at 10.69 eV, where that polarisation's ε₁ rises through zero and ε₂, with the free electrons' part, is 1.4.", "Up to 8 eV, the mean ε₂ of the transitions between bands has a local peak of 12 at 3.3 eV. For light polarised across c, the ε₂ of the transitions between bands is already over 1 at 0.3 eV, the lowest energy that is looked at, so no onset is given. A clear window, in which it stays under 1 just above the plasmon, is looked for only where the plasmon lies under 5 eV.", "At 633 nm, by axis, ε is −8.5 + 12i across c and 1.7 + 13i along c. Depending on the polarisation, it reflects 63% across c and 45% along c, a contrast of 18 points.", "The absorption of a small sphere of it in water has no strong, clear peak between 0.5 and 5 eV, but rises to 131 μm² per μm³ by 5 eV. The sphere's plasmon needs ε₁ near −3.5 and a small ε₂.", "From 2.38 eV to 3.11 eV, ε₁ is negative for one polarisation and positive for another, and that is the widest of several such stretches. But to count as hyperbolic it has to be larger in size than ε₂ in both, and no such range is 0.05 eV wide. Within that stretch it comes nearest at 2.52 eV, where ε is −4.2 + 8.8i across c and 1.1 + 12i along c."]}, "run_times": {"this_property": ["r²SCAN single point with independent-particle optics (13 atoms, 256 k-points, 128-point k-mesh for the optics, 175 bands, k·p interpolation between the k-points): 2.5 min on 4 vCPUs (Intel Xeon)."]}}